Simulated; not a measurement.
{"formula": "PbAlO(AsO4)", "space_group": "C2/c", "property": "spin–orbit splittings at the band edges", "method": {"name": "r²SCAN with spin–orbit coupling", "program": "dft", "known_error": "In our tests on 11 semiconductors with no atom heavier than tellurium, r²SCAN's split-off energies were typically 5% under the measured ones (in Carrier and Wei, arXiv:cond-mat/0403409), while its gaps are usually too narrow, and its spin splittings have had only one test against measurement (Sakano et al., arXiv:1205.3005)."}, "notes": ["The bands, and so the gap, were made self-consistent with spin–orbit coupling, with no atom moved.", "The crystal has an inversion, which with time reversal keeps every level twofold, so no band's spins are split.", "Coordinates of k are in the reciprocal axes of the conventional cell.", "The remaining notes are on the crystal's structure and ground state.", "The gap in r²SCAN is typically 20 to 30% too narrow, by our tests.", "With spin–orbit coupling a gap in r²SCAN is usually too narrow, so it needn't be nearer the real one than the gap without."], "values": {"r²SCAN_gap_without_the_coupling_eV": 3.75, "r²SCAN_gap_with_the_coupling_eV": 3.56, "valence_top_at": "Γ", "conduction_bottom_at": "zone-boundary point k = (0.5, 0.5, −0.5)", "valence_spin_splitting_meV": 0, "valence_spin_splitting_coefficient_α_eV_Å": 0, "conduction_spin_splitting_meV": 0, "conduction_spin_splitting_coefficient_α_eV_Å": 0}, "structure": {"cell": {"a": 6.879, "b": 9.032, "c": 6.927, "beta": 113.03}, "sites": [["Pb", "4e", 0, 0.3136, 0.25], ["Al", "4a", 0, 0, 0], ["As", "4e", 0, 0.6891, 0.25], ["O", "4e", 0, 0.0594, 0.25], ["O", "8f", 0.0975, 0.1992, 0.609], ["O", "8f", 0.1938, 0.4149, 0.9214]], "relaxed_in": "r²SCAN", "starting_structure": "a calculated one from the Alexandria database"}, "ground_state": {"method": "r²SCAN", "program": "dft", "energy_above_hull_meV_per_atom": 52, "magnetic_order": "none"}, "notes_on_the_results": {"notes": ["Without the coupling, neither edge is a threefold level that lies clear of the other bands, so no split-off energy is given."]}, "run_times": {"this_property": ["r²SCAN+SOC single point with band energies (16 atoms, 48 k-points, with a search for the band edges over many further k-points): 13 s on 16 vCPUs (Intel Xeon)."]}}